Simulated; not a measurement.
{"formula": "Sr3As2", "space_group": "P-3m1", "property": "band gap", "method": {"name": "HSE06, without phonons or spin–orbit coupling, but for the values that name the coupling", "program": "dft", "known_error": "In our tests on 150 semiconductors to which it gave 1 to 4 eV, HSE06 missed the measured gap by 0.3 eV on average, and was up to about 1 eV too narrow in ionic ones."}, "caution": "The crystal's structure or ground state is in some doubt; see the notes after the results.", "values": {"band_gap_eV": 1.26, "gap_type": "indirect", "valence_top_at": "Γ", "conduction_bottom_at": "K", "least_direct_gap_eV": 1.41, "least_direct_gap_at": "Γ", "band_gap_with_spin_orbit_eV": 1.26}, "structure": {"cell": {"a": 5.211, "c": 6.88}, "sites": [["Sr", "1a", 0, 0, 0], ["Sr", "2d", "1/3", "2/3", 0.3175], ["As", "2d", "1/3", "2/3", 0.7819]], "relaxed_in": "r²SCAN+rVV10", "starting_structure": "a calculated one from the Alexandria database"}, "ground_state": {"method": "r²SCAN+rVV10", "program": "dft", "energy_above_hull_meV_per_atom": 26, "band_gap_eV": 0.98, "magnetic_order": "none"}, "notes_on_the_results": {"notes": ["Spin–orbit coupling doesn't change the gap in r²SCAN on this structure, and so is taken not to change HSE06's.", "The remaining notes are on the crystal's structure and ground state.", "The crystal lies 26 meV per atom above another structure of this formula, one built by analogy with a form of Sc₃As₂, in space group Pnma."]}, "run_times": {"this_property": ["HSE06 single point with band energies (5 atoms, 100 k-points, bands at 1 k-point): 8 s on 16 vCPUs (AMD EPYC).", "r²SCAN single point, 2 runs (5 atoms): 5 s (72 k-points) and 7 s (288 k-points) on 4 vCPUs (Intel Xeon).", "r²SCAN single point with band energies, 3 runs (5 atoms, 72 k-points): from 7 s (bands at 16 k-points) to 11 s (bands at 21 k-points) on 4 vCPUs (Intel Xeon), summing to 26 s.", "r²SCAN+SOC single point with band energies (5 atoms, 72 k-points, with a search for the band edges over many further k-points): 7 s on 16 vCPUs (Intel Xeon).", "Together these used 6.5 vCPU-minutes.", "Of these, the runs added for a study of the band edges with spin–orbit coupling (methods run: r²SCAN, r²SCAN+SOC) used 4.4 vCPU-minutes.", "A calculation may also rest on runs that weren't added for it."]}}